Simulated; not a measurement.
{"formula": "RbAgZrSeS2", "space_group": "P2_1/m", "property": "orbital make-up of the electronic states", "method": {"name": "r²SCAN+rVV10, with Löwdin's projections of the states", "program": "our DFT code", "known_error": "In our tests on 61 crystals, our DFT code and VASP agreed within 0.05 eV on a centre and 1 point on a share nine times in ten, but another choice of orbitals often changes a share by 10 to 60% of itself, and typically moves a centre by 0.1 eV, or by 0.3 for an early metal's d and 0.7 for a metal's p."}, "notes": ["Our DFT code projects the states on free atoms' orbitals, made orthogonal by Löwdin's method, and our own script averages over energy, so counts and shares are approximate.", "A shell's centre is the mean energy of the middle 80% of its filled states, over all its element's atoms, and its marks are the means around their 10% and 90% points. Its count includes its share of the bonds, so a formally empty shell has one too.", "Energies are from the valence-band top, and states are counted down to −12 eV, or −17 for Rb 4p, Zr 4d, Se 4p and S 3p. A shell may have gaps between its marks, so its centre is a mean and needn't be a level. Weight in a distant band can pull a mark far out, and the centre too.", "The shares of the highest filled and the lowest empty state are means over any states that are degenerate with them. Those within 0.3 eV can differ, since a flatter band nearby can outweigh that state.", "The rest of the states lies in shells that aren't named, such as most elements' outer s, or in no orbital, as between the atoms. Most metals' empty p shells aren't projected on, so their neighbours' counts and shares take in part of that weight.", "These states are calculated without spin–orbit coupling, which would split Rb 4p and Se 4p.", "The remaining notes are on the crystal's structure and ground state.", "r²SCAN+rVV10 puts Cu's and Ag's filled d levels too high, so such a compound's gap is typically 0.6 to 1.1 eV too narrow, and can close."], "values": {"filled_shells": {"Rb 4p": {"electrons_per_atom": 6.0, "centre_eV": -11.24, "lower_mark_eV": -11.5, "upper_mark_eV": -11.1}, "Ag 4d": {"electrons_per_atom": 9.8, "centre_eV": -4.47, "lower_mark_eV": -5.5, "upper_mark_eV": -2.4}, "Zr 4d": {"electrons_per_atom": 2.6, "centre_eV": null, "lower_mark_eV": null, "upper_mark_eV": -1.8}, "Se 4p": {"electrons_per_atom": 4.8, "centre_eV": -2.62, "lower_mark_eV": -5.1, "upper_mark_eV": -0.9}, "S 3p": {"electrons_per_atom": 4.8, "centre_eV": -3.2, "lower_mark_eV": -4.9, "upper_mark_eV": -1.6}}, "shares_within_0.3_eV_of_the_valence_band_top_percent": {"Se 4p": 68, "Ag 4d": 15, "Zr 4d": 11, "S 3p": 4, "the rest": 2}, "shares_within_0.3_eV_of_the_conduction_band_bottom_percent": {"Zr 4d": 75, "S 3p": 11, "Se 4p": 2, "Ag 4d": 1, "the rest": 12}, "shares_of_the_highest_filled_state_percent": {"Se 4p": 70, "Ag 4d": 14, "Zr 4d": 10, "S 3p": 5, "the rest": 1}, "shares_of_the_lowest_empty_state_percent": {"Zr 4d": 75, "S 3p": 10, "the rest": 14}}, "structure": {"cell": {"a": 8.431, "b": 3.875, "c": 9.784, "beta": 110.69}, "sites": [["Rb", "2e", 0.235, 0.25, 0.2583], ["Ag", "2e", 0.0718, 0.25, 0.6066], ["Zr", "2e", 0.6836, 0.25, 0.1522], ["Se", "2e", 0.7297, 0.25, 0.4353], ["S", "2e", 0.1223, 0.25, 0.8734], ["S", "2e", 0.5347, 0.25, 0.8693]], "relaxed_in": "r²SCAN+rVV10", "starting_structure": "a calculated one from the Open Quantum Materials Database"}, "ground_state": {"method": "r²SCAN+rVV10", "program": "our DFT code", "energy_above_hull_meV_per_atom": 0, "magnetic_order": "none"}, "notes_on_the_results": {"notes": ["Part of Zr 4d lies far down, among the s bands, which pull its lower mark down to −10.3 eV, and can pull its centre too, which comes out at −3.94 eV, so neither is given as a value.", "The highest energy at which Rb 4p holds most of the states is −11.08 eV, and the next band begins 5.35 eV above that."]}, "run_times": {"this_property": ["Our DFT code, r²SCAN+rVV10 single point with density of states (12 atoms, 128 k-points, 588-point k-mesh for the density of states): 45 s on 16 vCPUs (Intel Xeon)."]}}